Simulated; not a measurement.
{"formula": "Sc2RuGe", "space_group": "P4/mmm", "property": "orbital make-up of the electronic states", "method": {"name": "r²SCAN, with Löwdin's projections of the states", "program": "our DFT code", "known_error": "In our tests on 61 crystals, our DFT code and VASP agreed within 0.05 eV on a centre and 1 point on a share nine times in ten, but another choice of orbitals often changes a share by 10 to 60% of itself, and typically moves a centre by 0.1 eV, or by 0.3 for an early metal's d and 0.7 for a metal's p."}, "notes": ["Our DFT code projects the states on free atoms' orbitals, made orthogonal by Löwdin's method, and our own script averages over energy, so counts and shares are approximate.", "A shell's centre is the mean energy of the middle 80% of its filled states, over all its element's atoms, and its marks are the means around their 10% and 90% points. Its count includes its share of the bonds, so a formally empty shell has one too.", "Energies are from the Fermi level, and states are counted down to −12 eV, or −17 for Sc 3d, Ge 4s and Ge 4p. A shell may have gaps between its marks, so its centre is a mean and needn't be a level. Weight in a distant band can pull a mark far out, and the centre too.", "Densities of states are of both spins, and are converged to about 5%, except beside narrow peaks and in dips. Those at the Fermi level are averaged over about 0.1 eV, so beside a steep edge they take in its tail.", "The rest of the states lies in shells that aren't named, such as most elements' outer s, or in no orbital, as between the atoms. Most metals' empty p shells aren't projected on, so their neighbours' counts and shares take in part of that weight.", "The d shell of Sc is wide enough to take in part of the neighbours' states, so its weight in the filled states and at the Fermi level can be too high."], "values": {"filled_shells": {"Sc 3d": {"electrons_per_atom": 1.9, "centre_eV": -2.24, "lower_mark_eV": -5.1, "upper_mark_eV": -0.6}, "Ru 4d": {"electrons_per_atom": 7.5, "centre_eV": -2.22, "lower_mark_eV": -3.4, "upper_mark_eV": -1.2}, "Ge 4s": {"electrons_per_atom": 1.5, "centre_eV": -8.98, "lower_mark_eV": -10.4, "upper_mark_eV": -4.8}, "Ge 4p": {"electrons_per_atom": 3.1, "centre_eV": -3.08, "lower_mark_eV": -5.3, "upper_mark_eV": -1.0}}, "states_at_the_fermi_level_per_eV_per_atom": 0.31, "mean_states_per_eV_per_atom_in_ranges_from_the_fermi_level": {"−1.5 to 0 eV": 0.56, "−0.3 to 0 eV": 0.37, "0 to 0.3 eV": 0.28, "0 to 1.5 eV": 0.73}, "shares_at_the_fermi_level_percent": {"Sc 3d": 36, "Ru 4d": 30, "Ge 4p": 20, "Ge 4s": 5, "the rest": 8}, "states_at_the_fermi_level_per_eV_per_atom_of_its_element": {"Sc 3d": 0.22, "Ru 4d": 0.37, "Ge 4s": 0.064, "Ge 4p": 0.25}}, "structure": {"cell": {"a": 3.321, "c": 6.325}, "sites": [["Sc", "2g", 0, 0, 0.2377], ["Ru", "1c", 0.5, 0.5, 0], ["Ge", "1d", 0.5, 0.5, 0.5]], "relaxed_in": "r²SCAN", "starting_structure": "a calculated one from the Alexandria database"}, "ground_state": {"method": "r²SCAN", "program": "our DFT code", "energy_above_hull_meV_per_atom": 88, "magnetic_order": "none"}, "notes_on_the_results": {"notes": ["Within 1.5 eV of the Fermi level the density of states, per eV and atom and averaged over about 0.1 eV, is highest (1.25) at +1.35 eV. Within 1.5 eV of the Fermi level it is lowest (0.27) at +0.25 eV."]}, "run_times": {"this_property": ["Our DFT code, r²SCAN single point with density of states (4 atoms, 726 k-points, 4,400-point k-mesh for the density of states): 23 s on 4 vCPUs (AMD EPYC)."]}}